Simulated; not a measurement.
{"formula": "Ti5RuZn4", "space_group": "P4/mmm", "property": "plasma frequency and Fermi velocity", "method": {"name": "r²SCAN", "program": "The DFT code and BoltzTraP2 26.3.1", "known_error": "In our tests on 28 metals, its plasma frequencies missed the measured ones by 13% in the median and were mostly too high, most of all in the magnets Fe and FeSn, at 1.7 and 2.6 times the measured."}, "notes": ["BoltzTraP2 interpolated the bands from 8804 irreducible k-points. The sums over the Fermi surface are at 300 K, without spin–orbit coupling. The plasma frequency is Drude's, unscreened. All electrons are taken to have one mean free path λ, which isn't calculated. Correlations that make electrons heavier are left out.", "These are the figures of the magnetic order that is given, and can change much with that order."], "caution": "The crystal's structure or ground state is in some doubt; see the notes after the results.", "structure": {"cell": {"a": 3.104, "c": 15.617}, "sites": [["Ti", "1a", 0, 0, 0], ["Ti", "2g", 0, 0, 0.2018], ["Ti", "2g", 0, 0, 0.4041], ["Ru", "1d", 0.5, 0.5, 0.5], ["Zn", "2h", 0.5, 0.5, 0.1005], ["Zn", "2h", 0.5, 0.5, 0.3027]], "relaxed_in": "r²SCAN", "starting_structure": "a calculated one from the Alexandria database"}, "values": {"plasma_frequency_eV": 1.61, "rms_fermi_velocity_1e5_m_per_s": 2.22, "resistivity_times_mean_free_path_1e-16_ohm_m2": 46.3, "lowest_plasma_frequency_eV": 1.51, "highest_plasma_frequency_eV": 1.66, "resistivity_times_mean_free_path_along_best_axis_1e-16_ohm_m2": 43.8, "resistivity_times_mean_free_path_along_worst_axis_1e-16_ohm_m2": 52.1}, "ground_state": {"method": "r²SCAN", "program": "dft", "energy_above_hull_meV_per_atom": 35, "magnetic_order": "antiferromagnetic"}, "notes_on_the_results": {"notes": ["The plasma frequency is 1.66 eV in the ab plane and 1.51 along c, with a root mean square of 1.61. On their own k-mesh, these sums have 0.30 states per eV and atom at the Fermi level.", "The resistivity times λ is 43.8 × 10⁻¹⁶ Ω m² in the ab plane and 52.1 along c, with a harmonic mean of 46.3.", "The remaining notes are on the crystal's structure and ground state.", "DFT often gives a metal weak moments that the real one lacks, so this one's may not be real."]}, "run_times": {"this_property": ["r²SCAN single point with band energies, 36 runs (20 atoms, 288 k-points, spin-polarised): from 31 s (bands at 42 k-points) to 2.2 min (bands at 489 k-points) on 16 vCPUs, summing to 57 min.", "BoltzTraP2, band interpolation and Boltzmann transport, 4 runs (20 atoms): from 4 s (28 bands, 42 irreducible k-points) to 22 s (30 bands, 1,221 irreducible k-points) on 4 vCPUs (AMD EPYC), summing to 40 s.", "BoltzTraP2, band interpolation and Boltzmann transport, 2 runs (20 atoms, 30 bands): 65 s (3,255 irreducible k-points) and 11 min (8,804 irreducible k-points) on 32 vCPUs (AMD EPYC).", "Together these used 22 vCPU-hours."]}}